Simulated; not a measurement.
{"formula": "Ba2RhN2", "space_group": "I4/mmm", "property": "relaxed structure and formation energy", "method": {"name": "r²SCAN", "program": "dft", "known_error": "On compounds other than oxides and halides in our tests, it missed measured formation enthalpies by 0.06 eV per atom and volumes by 1.6% on average. Its competing phases and elements may have used one too. Put on one zero, their energies agreed within 0.13 meV per atom in nine of ten, but about one magnetic run in fifty ended in another state."}, "notes": ["A learned potential took the relaxation's first steps, and DFT finished it. No distortion of lower symmetry was looked for, except any that an order of spins or orbitals brings, so the crystal may be unstable against one.", "The hull is built from a list of measured and predicted phases of these elements, in the same method. Most of those were relaxed by a learned potential and then loosely by DFT, which in a few left the potential's cell as it was.", "In our tests the cohesive energies of 22 transition metals missed by 0.4 eV per atom on average, and a compound carries its elements' errors in proportion.", "The states at the Fermi level are averaged over about 0.1 eV.", "The formation energy is relative to bcc Ba, fcc Rh and N₂ molecules.", "Our list of phases has no other structure of this formula, so none was compared.", "The calculation leaves out spin–orbit coupling, which is strong on Rh, and can change or remove the moments, and with them the order and any gap.", "r²SCAN can give a metal moments that are too large, or that the real one lacks, and can choose the wrong order."], "caution": "Some of these results are doubtful; see the notes after them.", "values": {"formation_energy_eV_per_atom": -0.527, "energy_above_hull_meV_per_atom": 101, "cohesive_energy_eV_per_atom": 4.35, "band_gap_eV": 0.0, "states_at_fermi_level_per_eV_per_atom": 0.68, "unenhanced_sommerfeld_coefficient_mJ_per_K2_per_mol_of_atoms": 1.59, "density_g_per_cm3": 6.01, "volume_Å3_per_atom": 22.41, "magnetic_order": "ferromagnetic", "kind_of_order_is_decided_in_this_method": true, "net_moment_μB_per_formula_unit": 1.0, "dimensions_of_bonding": 3, "is_polar": false, "nearest_neighbours_Å": {"Rh–N": 1.84, "Ba–N": 2.83}, "neighbours": {"Ba": "5 N (1 at 2.83 and 4 at 2.93 Å) [BaN₅ square pyramid]", "Rh": "2 N at 1.84 Å (180° apart)", "N": "1 Rh at 1.84 Å and 5 Ba (1 at 2.83 and 4 at 2.93 Å)"}, "shortest_distances_of_other_pairs_Å": {"Ba–Rh": 3.47, "Ba–Ba": 3.73}, "lowest_mixture_of_other_formulas": [{"formula": "BaRhN", "space_group": "P4/mmm", "share_of_atoms": 0.6, "formation_energy_eV_per_atom": -0.614, "structure_is_from": "our own calculations"}, {"formula": "Ba12N7", "space_group": "P2/m", "share_of_atoms": 0.224, "formation_energy_eV_per_atom": -0.624, "structure_is_from": "our own calculations"}, {"formula": "BaN2", "space_group": "C2/c", "share_of_atoms": 0.176, "formation_energy_eV_per_atom": -0.68, "structure_is_from": "the Materials Project"}], "energy_above_that_mixture_meV_per_atom": 101}, "structure": {"cell": {"a": 4.138, "c": 13.09}, "sites": [["Ba", "4e", 0, 0, 0.3574], ["Rh", "2a", 0, 0, 0], ["N", "4e", 0, 0, 0.1409]], "relaxed_in": "r²SCAN", "before_relaxation": {"source": "a guess, made by putting other elements into a structure that a learned potential had relaxed, and scaling its cell", "space_group": "I4/mmm", "cell": {"a": 4.192, "c": 12.87}, "sites": [["Ba", "4e", 0, 0, 0.3588], ["Rh", "2a", 0, 0, 0], ["N", "4e", 0, 0, 0.1423]]}}, "notes_on_the_results": {"notes": ["Through its 5 N, Ba shares edges with 8 Ba, and corners with 4 Ba (Ba–N–Ba 179°). That count leaves out Rh.", "A distortion to a lower symmetry strains the crystal by up to 0.4%, which is averaged out in the structure that is given."]}, "run_times": {"relaxation_and_ground_state": ["The learned potential PET-MAD, first guess at the structure, which DFT may not use (5 atoms): 10 s on 4 vCPUs (AMD EPYC).", "r²SCAN single point, 17 runs: from 7 s (5 atoms, 100 k-points, spin-polarised) to 21 s (10 atoms, 196 k-points, spin-polarised, light settings) on 4 vCPUs (AMD EPYC), summing to 3.4 min.", "r²SCAN single point, 10 runs (spin-polarised): from 8 s (10 atoms, 240 k-points, light settings) to 17 s (10 atoms, 420 k-points) on 16 vCPUs (AMD EPYC), summing to 2.2 min.", "r²SCAN relaxation, 4 runs (spin-polarised): from 10 s (5 atoms, 400 k-points, 5 steps) to 22 s (5 atoms, 768 k-points, 5 steps) on 16 vCPUs (AMD EPYC), summing to 68 s.", "r²SCAN single point with band energies (5 atoms, 768 k-points, bands at 306 k-points, spin-polarised): 21 s on 16 vCPUs (AMD EPYC).", "r²SCAN single point with band energies (5 atoms, 768 k-points, bands at 5 k-points, spin-polarised): 36 s on 4 vCPUs (AMD EPYC).", "Together these used 76 vCPU-minutes."]}}